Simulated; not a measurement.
{"formula": "IrCuAl2", "space_group": "Cmme", "property": "plasma frequency and Fermi velocity", "method": {"name": "r²SCAN", "program": "The DFT code and BoltzTraP2 26.3.1", "known_error": "In our tests on 28 metals, its plasma frequencies missed the measured ones by 13% in the median and were mostly too high, most of all in the magnets Fe and FeSn, at 1.7 and 2.6 times the measured."}, "notes": ["BoltzTraP2 interpolated the bands from 815 irreducible k-points. The sums over the Fermi surface are at 300 K, without spin–orbit coupling. The plasma frequency is Drude's, unscreened. All electrons are taken to have one mean free path λ, which isn't calculated. Correlations that make electrons heavier are left out."], "structure": {"cell": {"a": 5.071, "b": 8.055, "c": 5.204}, "sites": [["Ir", "4g", 0, 0.25, 0.3195], ["Cu", "4a", 0.25, 0, 0], ["Al", "4b", 0.25, 0, 0.5], ["Al", "4g", 0, 0.25, 0.8279]], "relaxed_in": "r²SCAN", "starting_structure": "a calculated one from the Materials Project"}, "values": {"plasma_frequency_eV": 1.94, "rms_fermi_velocity_1e5_m_per_s": 4.73, "resistivity_times_mean_free_path_1e-16_ohm_m2": 75.5, "lowest_plasma_frequency_eV": 1.76, "highest_plasma_frequency_eV": 2.13, "resistivity_times_mean_free_path_along_best_axis_1e-16_ohm_m2": 55.8, "resistivity_times_mean_free_path_along_worst_axis_1e-16_ohm_m2": 128}, "ground_state": {"method": "r²SCAN", "program": "dft", "energy_above_hull_meV_per_atom": 0, "magnetic_order": "none"}, "notes_on_the_results": {"notes": ["The plasma frequency is 2.13 eV along a, 1.91 along b and 1.76 along c, with a root mean square of 1.94.", "The resistivity times λ is 55.8 × 10⁻¹⁶ Ω m² along a, 71.5 along b and 128 along c, with a harmonic mean of 75.5."]}, "run_times": {"this_property": ["r²SCAN single point with band energies (8 atoms, 448 k-points, bands at 138 k-points): 12 s on 4 vCPUs (AMD EPYC).", "r²SCAN single point with band energies, 4 runs (8 atoms, 448 k-points): from 5 s (bands at 320 k-points) to 9 s (bands at 815 k-points) on 16 vCPUs (AMD EPYC), summing to 28 s.", "BoltzTraP2, band interpolation and Boltzmann transport, 3 runs (8 atoms, 3 bands): from 7 s (138 irreducible k-points) to 12 s (815 irreducible k-points) on 4 vCPUs (Intel Xeon), summing to 26 s.", "Together these used 10 vCPU-minutes."]}}